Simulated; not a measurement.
{"formula": "La3CmO7", "space_group": "Cmcm", "property": "orbital make-up of the electronic states", "method": {"name": "r²SCAN, with Löwdin's projections of the states", "program": "our DFT code", "known_error": "In our tests on 61 crystals, our DFT code and VASP agreed within 0.05 eV on a centre and 1 point on a share nine times in ten, but another choice of orbitals often changes a share by 10 to 60% of itself, and typically moves a centre by 0.1 eV, or by 0.3 for an early metal's d and 0.7 for a metal's p."}, "notes": ["Our DFT code projects the states on free atoms' orbitals, made orthogonal by Löwdin's method, and our own script averages over energy, so counts and shares are approximate.", "A shell's centre is the mean energy of the middle 80% of its filled states, over all its element's atoms, and its marks are the means around their 10% and 90% points. Its count includes its share of the bonds, so a formally empty shell has one too.", "What a shell has below the lowest energy that is counted, as in the 2s bands of N, O and F, is left out, so its count can be short.", "Energies are from the valence-band top, and states are counted down to −12 eV. A shell may have gaps between its marks, so its centre is a mean and needn't be a level. Weight in a distant band can pull a mark far out, and the centre too.", "In reality the 5f states of Cm are much changed by spin–orbit coupling and by correlation, which are left out, so their figures are only a rough guide.", "The shares of the highest filled and the lowest empty state are means over any states that are degenerate with them. Those within 0.3 eV can differ, since a flatter band nearby can outweigh that state.", "The rest of the states lies in shells that aren't named, such as most elements' outer s, or in no orbital, as between the atoms. Most metals' empty p shells aren't projected on, so their neighbours' counts and shares take in part of that weight.", "The d shells of La and Cm are wide enough to take in part of the neighbours' states, so their weight in the filled states can be too high.", "The f shell of La is empty in the free atom, so its count is mixed in from other states, and its weight in the filled states depends much on the projection.", "The remaining notes are on the crystal's structure and ground state.", "Nearly all the compounds of Cm from which the hull is built are copies of like elements' compounds, so a missing competing phase is likelier than usual.", "A partly filled 5f shell has several states in r²SCAN, and a calculation can end in one that is up to 0.1 eV per atom above the lowest, with another gap and another ranking of the magnetic orders.", "The ground state's moments on curium are the spins alone, without the orbital moments that spin–orbit coupling brings. The real moments on curium, and their order, may be quite different, or they may vanish.", "r²SCAN puts the filled 5f levels of curium too high and the empty ones too low, so the real gap may be much wider than r²SCAN's, as it was by 1.5 to 2 eV in our tests of three dioxides.", "r²SCAN can choose the wrong magnetic order, or give one to a crystal that really has none."], "caution": "The crystal's structure or ground state is in some doubt; see the notes after the results.", "values": {"filled_shells": {"La 5d": {"electrons_per_atom": 1.1, "centre_eV": -2.87, "lower_mark_eV": -4.0, "upper_mark_eV": -1.6}, "La 4f": {"electrons_per_atom": 0.2, "centre_eV": -1.86, "lower_mark_eV": -3.2, "upper_mark_eV": -1.0}, "Cm 6d": {"electrons_per_atom": 1.4, "centre_eV": -3.6, "lower_mark_eV": -4.3, "upper_mark_eV": -2.5}, "Cm 5f": {"electrons_per_atom": 6.8, "centre_eV": -2.54, "lower_mark_eV": -3.7, "upper_mark_eV": -1.2}, "O 2p": {"electrons_per_atom": 4.7, "centre_eV": -2.52, "lower_mark_eV": -3.9, "upper_mark_eV": -1.2}}, "shares_within_0.3_eV_of_the_valence_band_top_percent": {"O 2p": 63, "Cm 5f": 30, "La 4f": 2, "La 5d": 1, "the rest": 4}, "shares_within_0.3_eV_of_the_conduction_band_bottom_percent": {"O 2p": 51, "Cm 5f": 38, "La 5d": 3, "La 4f": 2, "the rest": 5}, "shares_of_the_highest_filled_state_percent": {"O 2p": 67, "Cm 5f": 28, "La 4f": 1, "the rest": 3}, "shares_of_the_lowest_empty_state_percent": {"O 2p": 48, "Cm 5f": 39, "La 5d": 6, "La 4f": 2, "the rest": 5}, "other_spins_edge_below_the_valence_band_top_eV": 0.77, "other_spins_edge_above_the_conduction_band_bottom_eV": 1.92, "top_and_bottom_have_opposite_spins": false}, "structure": {"cell": {"a": 7.821, "b": 11.23, "c": 8.085}, "sites": [["La", "4a", 0, 0, 0], ["La", "8g", 0.2329, 0.2661, 0.25], ["Cm", "4b", 0, 0.5, 0], ["O", "4c", 0, 0.1331, 0.25], ["O", "4c", 0, 0.413, 0.25], ["O", "4c", 0, 0.8715, 0.25], ["O", "16h", 0.2027, 0.3779, 0.5276]], "relaxed_in": "r²SCAN", "starting_structure": "a guess, made by putting other elements into another crystal's structure, with its cell estimated from like compounds, by learned potentials and a fit to DFT's volumes"}, "ground_state": {"method": "r²SCAN", "program": "our DFT code", "energy_above_hull_meV_per_atom": 1, "magnetic_order": "ferromagnetic", "kind_of_order_is_decided_in_this_method": false}, "notes_on_the_results": {"notes": ["The remaining notes are on the crystal's structure and ground state.", "The magnetic order is undecided, since the lowest states are too close to rank with confidence.", "The gap depends on the order: in r²SCAN and on the same k-points, another state, with opposed spins and no net moment, has a gap that is 0.57 eV wider."]}, "run_times": {"this_property": ["Our DFT code, r²SCAN single point with density of states (22 atoms, 100 k-points, 567-point k-mesh for the density of states, spin-polarised): 54 s on 16 vCPUs (AMD EPYC)."]}}